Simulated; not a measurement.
{"formula": "Ta2RhPt", "space_group": "I4/mmm", "property": "relaxed structure and formation energy", "method": {"name": "r²SCAN", "program": "dft", "known_error": "On alloys and other crystals with few anions or none in our tests, it missed measured formation enthalpies by 0.05 eV per atom and volumes by 1.5% on average. Its competing phases and elements may have used any of our builds. Put on one zero, their energies agreed within 0.13 meV per atom in nine of ten, but about one magnetic run in fifty ended in another state."}, "notes": ["A learned potential took the relaxation's first steps, and DFT finished it. No distortion of lower symmetry was looked for, except any that an order of spins or orbitals brings, so the crystal may be unstable against one.", "The values with spin–orbit coupling rest on a further run, with no atom moved. All the others leave it out.", "The hull is built from a list of measured and predicted phases of these elements, in the same method. Most of those were relaxed by a learned potential and then loosely by DFT, which in a few left the potential's cell as it was.", "In our tests the cohesive energies of 22 transition metals missed by 0.4 eV per atom on average, and a compound carries its elements' errors in proportion.", "The states at the Fermi level are averaged over about 0.1 eV.", "The formation energy is relative to bcc Ta, fcc Rh and fcc Pt."], "caution": "Some of these results are doubtful; see the notes after them.", "values": {"formation_energy_eV_per_atom": -0.627, "energy_above_hull_meV_per_atom": 0, "cohesive_energy_eV_per_atom": 7.39, "band_gap_eV": 0.0, "states_at_fermi_level_per_eV_per_atom": 0.62, "unenhanced_sommerfeld_coefficient_mJ_per_K2_per_mol_of_atoms": 1.47, "density_g_per_cm3": 17.29, "volume_Å3_per_atom": 15.85, "magnetic_order": "none", "formation_energy_with_spin_orbit_eV_per_atom": -0.628, "band_gap_with_spin_orbit_eV": 0.0, "states_at_fermi_level_with_spin_orbit_per_eV_per_atom": 0.63, "dimensions_of_bonding": 3, "is_polar": false, "nearest_neighbours_Å": {"Ta–Pt": 2.82, "Ta–Rh": 2.82}, "neighbours": {"Ta": "4 Rh at 2.82 Å, 4 Pt at 2.82 Å and 4 Ta at 2.82 Å [cuboctahedron]", "Rh": "8 Ta at 2.82 Å and 4 Pt at 2.82 Å [cuboctahedron]", "Pt": "8 Ta at 2.82 Å and 4 Rh at 2.82 Å [cuboctahedron]"}, "shortest_distances_of_other_pairs_Å": {"Rh–Rh": 3.99, "Pt–Pt": 3.99}, "lowest_mixture_of_other_formulas": [{"formula": "Ta4RhPt3", "space_group": "C2/m", "share_of_atoms": 0.615, "formation_energy_eV_per_atom": -0.663, "structure_is_by_analogy": true}, {"formula": "TaRh2", "space_group": "I4_1/amd", "share_of_atoms": 0.231, "formation_energy_eV_per_atom": -0.633, "structure_is_from": "our own calculations"}, {"formula": "Ta6RhPt", "space_group": "Pm-3", "share_of_atoms": 0.154, "formation_energy_eV_per_atom": -0.415, "structure_is_from": "OQMD"}], "energy_above_that_mixture_meV_per_atom": -9}, "structure": {"cell": {"a": 3.989, "c": 7.966}, "sites": [["Ta", "4d", 0, 0.5, 0.25], ["Rh", "2a", 0, 0, 0], ["Pt", "2b", 0, 0, 0.5]], "relaxed_in": "r²SCAN", "before_relaxation": {"source": "a calculated one from the Alexandria database", "space_group": "I4/mmm", "cell": {"a": 4.023, "c": 8.003}, "sites": [["Ta", "4d", 0, 0.5, 0.25], ["Rh", "2a", 0, 0, 0], ["Pt", "2b", 0, 0, 0.5]]}}, "notes_on_the_results": {"notes": ["Another structure of this formula, one from Alexandria in space group P4/mmm, lies 1 meV per atom below the crystal, which counts as a tie, and has nearly the same volume.", "No lower state came from starting with parallel or opposed spins."]}, "run_times": {"relaxation_and_ground_state": ["The learned potential PET-MAD, first guess at the structure, which DFT may not use (4 atoms): 13 s on 4 vCPUs (AMD EPYC).", "r²SCAN single point, 10 runs: from 5 s (4 atoms, 600 k-points, light settings) to 15 s (8 atoms, 300 k-points, spin-polarised, light settings) on 4 vCPUs (AMD EPYC), summing to 92 s.", "r²SCAN relaxation (4 atoms, 600 k-points, 5 steps): 8 s on 4 vCPUs (AMD EPYC).", "r²SCAN relaxation (4 atoms, 3,456 k-points, 5 steps): 9 s on 16 vCPUs (AMD EPYC).", "r²SCAN single point with band energies (4 atoms, 800 k-points, bands at 301 k-points): 12 s on 4 vCPUs (AMD EPYC).", "r²SCAN single point with density of states (4 atoms, 2,000 k-points): 11 s on 4 vCPUs (AMD EPYC).", "r²SCAN+SOC single point with density of states (4 atoms, 2,000 k-points): 13 s on 16 vCPUs (AMD EPYC).", "Together these used 15 vCPU-minutes."]}}